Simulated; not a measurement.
{"formula": "RbClO3", "space_group": "R3m", "property": "the electronic and static permittivities, Born charges and optical vibrations at Γ", "method": {"name": "the dielectric response, starting from the crystal as relaxed in r²SCAN+D3", "program": "our DFT code", "run_in": "r²SCAN+D3", "as_run": ["Our DFT code calculated the response to a field and the vibrations at Γ by perturbation theory in r²SCAN+D3, for the relaxed crystal."], "by_quantity": ["birefringence: r²SCAN+D3, of the electrons alone, at long wavelengths; in size", "refractive index: r²SCAN+D3, of the electrons alone, at long wavelengths"], "in_general": "Perturbation theory gives the electronic permittivity and, except in most magnets, the Born charges. Where it can't take the ground state's functional, another stands in. Harmonic vibrations give the ions' part. Against measurements, r²SCAN's electronic permittivity was typically 5% off (HSE06's 2%), at worst 31% high or 66% low, and the top frequency 3%. Across 120 crystals, r²SCAN's static permittivity was typically 4% off below 20, and 21% above. Our DFT code gives the electrons' response and force constants. A repeat uses VASP. Our own scripts take slopes where runs give only forces or Berry phases, impose symmetry and sum rules, find the modes, and apply Gonze and Lee's formulas."}, "notes": ["Our DFT code calculated the response to a field and the vibrations at Γ by perturbation theory in r²SCAN+D3, for the relaxed crystal."], "structure": {"cell": {"a": 6.041, "c": 7.986}, "sites": [["Rb", "3a", 0, 0, 0], ["Cl", "3a", 0, 0, 0.4653], ["O", "9b", 0.1321, 0.8679, 0.3937]], "relaxed_in": "r²SCAN+D3", "starting_structure": "a measured one from the Crystallography Open Database"}, "values": {"electronic_permittivity": 2.44, "static_permittivity": 5.2, "refractive_index": 1.561, "birefringence": 0.116, "lowest_optical_vibration_at_Γ_in_cm⁻¹": 86, "highest_vibration_at_Γ_without_the_longitudinal_shift_in_cm⁻¹": 946, "highest_vibration_at_Γ_with_the_longitudinal_shift_in_cm⁻¹": 1024}, "notes_on_the_results": {"notes": ["Electronic permittivity ε∞, with the ions held: 2.56 in the plane of a and b and 2.20 along c, with a mean of 2.44. Well below the gap and above the vibrations, the mean gives a refractive index of 1.561, and the birefringence is 0.116, with the lower index for a field along c.", "Born charges in e, as means over directions: Rb +1.25, Cl +2.30 (principal values +1.06, +2.92 and +2.92), O −1.19 (principal values −2.10, −0.82 and −0.64). For a shift and a field along c they are +1.17, +1.06 and −0.74.", "Static permittivity, with the ions free and the cell held: 5.28 in the plane of a and b and 4.92 along c, with a mean of 5.16. Of the 2.72 that the ions add to the mean, 1.35 comes from the vibration at 108 cm⁻¹ (kinetic energy 49% Rb, 28% O and 22% Cl), 0.86 from that at 86 cm⁻¹ (49% Rb, 29% O and 21% Cl) and 0.29 from that at 946 cm⁻¹ (62% O and 38% Cl). The polar vibrations' mean frequency, weighted by what each adds and taken over inverse squares, is 107 cm⁻¹.", "Optical vibrations at Γ, without the longitudinal shift, in cm⁻¹: 86*, 108* (×2), 138, 155* (×2), 481* (×2), 610*, 939*, 946* (×2). Those marked * are infrared-active. The lowest one's kinetic energy is 49% Rb, 29% O and 21% Cl, and the highest one's 62% O and 38% Cl. With the field that a long polar wave brings, the highest frequency in any direction is 1024 cm⁻¹."]}, "run_times": {"this_calculation": ["Our DFT code, r²SCAN+D3 DFPT Γ-point phonons, permittivity and Born charges with their ground state (5 atoms, 108 k-points, 108-point k-mesh for the density and further k-points of its own for the field's response): 14 s on 4 vCPUs (AMD EPYC)."]}}